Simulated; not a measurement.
{"formula": "PdSiSe", "space_group": "Pca2_1", "property": "electric field gradients and quadrupole couplings", "method": {"name": "r²SCAN", "program": "dft", "known_error": "In our tests on 74 crystals, 83 quadrupole couplings of various elements lay typically 10% from the measured ones, and within 25% four times in five, though small ones can be far off."}, "notes": ["The gradients are for atoms at rest. Vzz is the tensor's principal value of largest size."], "caution": "Some of these results are doubtful; see the notes after them.", "structure": {"cell": {"a": 5.959, "b": 6.101, "c": 5.897}, "sites": [["Pd", "4a", 0.0182, 0.2305, 0], ["Si", "4a", 0.109, 0.1248, 0.3851], ["Se", "4a", 0.1157, 0.6405, 0.1052]], "relaxed_in": "r²SCAN", "starting_structure": "a calculated one from the Alexandria database"}, "values": {"sites": {"Pd": {"Vzz_1e21_V_per_m2": null}, "Si": {"Vzz_1e21_V_per_m2": 2.62, "asymmetry": 0.21}, "Se": {"Vzz_1e21_V_per_m2": 5.69, "asymmetry": 0.22, "Vzz_axis": "towards a neighbouring Si"}}}, "ground_state": {"method": "r²SCAN", "program": "dft", "energy_above_hull_meV_per_atom": 137, "magnetic_order": "none"}, "notes_on_the_results": {"notes": ["In 10²¹ V/m², Vzz comes out as −3.51 (asymmetry 0.82) at Pd. That isn't given as a value, since it's what is left of large parts that cancel, on which our codes have disagreed.", "By Löwdin's projections, Se's p orbital along the axis of Vzz holds 1.36 electrons, and the two across it 1.55 each on average. These counts move charge from anions to cations, so they compare only between sites with like neighbours, and to about 0.03 electron. In our tests an imbalance of under 0.2 electron followed the gradient poorly.", "Where the asymmetry is near 1, Vzz's sign and axis say little.", "The remaining notes are on the crystal's structure and ground state.", "In r²SCAN, a gap as narrow as this crystal's is often half the real one, or less."]}, "run_times": {"this_property": ["r²SCAN single point with electric field gradients (12 atoms, 200 k-points): 28 s on 4 vCPUs (AMD EPYC).", "r²SCAN single point (12 atoms, 200 k-points): 41 s on 4 vCPUs (AMD EPYC).", "Together these used 4.6 vCPU-minutes."]}}